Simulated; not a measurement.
{"formula": "CaAgAu4", "space_group": "F-43m", "property": "relaxed structure and formation energy", "method": {"name": "r²SCAN", "program": "our DFT code", "known_error": "On alloys and other crystals with few anions or none in our tests, it missed measured formation enthalpies by 0.05 eV per atom and volumes by 1.5% on average. Its competing phases and elements may have used any of our builds. Put on one zero, their energies agreed within 0.13 meV per atom in nine of ten, but about one magnetic run in fifty ended in another state."}, "notes": ["A learned potential took the relaxation's first steps, and DFT finished it. No distortion of lower symmetry was looked for, except any that an order of spins or orbitals brings, so the crystal may be unstable against one.", "The values with spin–orbit coupling rest on a further run, with no atom moved. All the others leave it out. In our tests on six compounds, our DFT code and VASP differed by 0.01 eV per atom on average in the coupling's effect on the formation energy.", "The hull is built from a list of measured and predicted phases of these elements, in the same method. Most of those were relaxed by a learned potential and then loosely by DFT, which in a few left the potential's cell as it was.", "In our tests the cohesive energies of 22 transition metals missed by 0.4 eV per atom on average, and a compound carries its elements' errors in proportion.", "The states at the Fermi level are averaged over about 0.1 eV.", "The formation energy is relative to fcc Ca, fcc Ag and fcc Au.", "Our list of phases has no other structure of this formula, so none was compared."], "structure": {"cell": {"a": 7.805}, "sites": [["Ca", "4a", 0, 0, 0], ["Ag", "4c", 0.25, 0.25, 0.25], ["Au", "16e", 0.6246, 0.6246, 0.6246]], "relaxed_in": "r²SCAN", "before_relaxation": {"source": "a calculated one from the Open Quantum Materials Database", "space_group": "F-43m", "cell": {"a": 7.885}, "sites": [["Ca", "4a", 0, 0, 0], ["Ag", "4c", 0.25, 0.25, 0.25], ["Au", "16e", 0.6247, 0.6247, 0.6247]]}}, "values": {"formation_energy_eV_per_atom": -0.433, "energy_above_hull_meV_per_atom": 12, "cohesive_energy_eV_per_atom": 3.54, "band_gap_eV": 0.0, "states_at_fermi_level_per_eV_per_atom": 0.29, "unenhanced_sommerfeld_coefficient_mJ_per_K2_per_mol_of_atoms": 0.68, "density_g_per_cm3": 13.08, "volume_Å3_per_atom": 19.81, "magnetic_order": "none", "formation_energy_with_spin_orbit_eV_per_atom": -0.447, "band_gap_with_spin_orbit_eV": 0.0, "states_at_fermi_level_with_spin_orbit_per_eV_per_atom": 0.33, "dimensions_of_bonding": 3, "is_polar": false, "nearest_neighbours_Å": {"Au–Au": 2.75, "Ag–Au": 3.23, "Ca–Au": 3.24}, "neighbours": {"Ca": "12 Au at 3.24 Å and 4 Ag at 3.38 Å", "Ag": "12 Au at 3.23 Å and 4 Ca at 3.38 Å", "Au": "6 Au (3 at 2.75 and 3 at 2.77 Å), 3 Ag at 3.23 Å and 3 Ca at 3.24 Å [icosahedron]"}, "lowest_mixture_of_other_formulas": [{"formula": "Ca2Au7", "space_group": "Cmcm", "share_of_atoms": 0.75, "formation_energy_eV_per_atom": -0.571, "structure_is_by_analogy": true}, {"formula": "Ag3Au", "space_group": "Pm-3m", "share_of_atoms": 0.133, "formation_energy_eV_per_atom": -0.059, "structure_is_from": "the Materials Project"}, {"formula": "Ag4Au3", "space_group": "Immm", "share_of_atoms": 0.117, "formation_energy_eV_per_atom": -0.074, "structure_is_from": "Alexandria"}], "energy_above_that_mixture_meV_per_atom": 12}, "notes_on_the_results": {"notes": ["The relaxed crystal is itself among the listed phases, one from OQMD.", "No lower state came from starting with parallel spins."]}, "run_times": {"relaxation_and_ground_state": ["The learned potential PET-MAD, first guess at the structure, which DFT may not use (6 atoms): 9 s on 4 vCPUs (AMD EPYC).", "Our DFT code, r²SCAN single point, 5 runs (6 atoms): from 6 s (7×7×7 k-mesh, light settings) to 11 s (9×9×9 k-mesh) on 4 vCPUs (AMD EPYC), summing to 43 s.", "Our DFT code, r²SCAN relaxation (6 atoms, 7×7×7 k-mesh, 6 steps): 12 s on 4 vCPUs (AMD EPYC).", "Our DFT code, r²SCAN single point with band energies (6 atoms, 7×7×7 k-mesh, bands at 72 k-points): 15 s on 4 vCPUs (AMD EPYC).", "Our DFT code, r²SCAN single point with density of states (6 atoms, 6×6×6 k-mesh, 12×12×12 k-mesh for the density of states): 16 s on 4 vCPUs (AMD EPYC).", "Our DFT code, r²SCAN+SOC single point with density of states (6 atoms, 6×6×6 k-mesh, 12×12×12 k-mesh for the density of states): 16 s on 16 vCPUs (AMD EPYC).", "Together these used 11 vCPU-minutes."]}}